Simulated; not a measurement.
{"formula": "SrAu3Ge2", "space_group": "C2/m", "property": "Bader charges", "method": {"name": "r²SCAN, with Bader's analysis of the density", "program": "our DFT code", "known_error": "In our tests on over 100 crystals, our DFT code's and VASP's mean charges of an element differed by 0.01 e in the median, and by about 0.3 e at most, in perchlorates, where our DFT code's match a calculation with all the electrons."}, "notes": ["Sites are numbered by element in the order of the structure's list, and are given only where an element's atoms differ by 0.05 e or more.", "A Bader charge is not an oxidation state: in a salt it's usually smaller, and in an alloy it also counts how the atoms share the space.", "Our own script averages the atoms' charges, and gives any maximum of the density on a bond between two like atoms of a non-metal or metalloid to those atoms.", "Electrons between the atoms, as in an electride, count as an atom's unless the density has a maximum there.", "The values leave out spin–orbit coupling."], "structure": {"cell": {"a": 16.701, "b": 4.47, "c": 7.543, "beta": 114.36}, "sites": [["Sr", "4i", 0.1521, 0, 0.0759], ["Au", "4i", 0.0444, 0, 0.3616], ["Au", "4i", 0.3184, 0, 0.5905], ["Au", "4i", 0.3803, 0, 0.2749], ["Ge", "4i", 0.1887, 0, 0.677], ["Ge", "4i", 0.489, 0, 0.8231]], "relaxed_in": "r²SCAN", "starting_structure": "a calculated one from the Alexandria database"}, "values": {"mean_charges_e": {"Sr": 1.45, "Au": -0.57, "Ge": 0.13}, "charges_of_unlike_sites_e": {"Au1": -0.5, "Au2": -0.55, "Au3": -0.66, "Ge1": 0.18, "Ge2": 0.08}, "mean_basin_volumes_Å3": {"Sr": 18.6, "Au": 23.9, "Ge": 18.9}}, "ground_state": {"method": "r²SCAN", "program": "our DFT code", "energy_above_hull_meV_per_atom": 63, "magnetic_order": "none"}, "run_times": {"this_property": ["Our DFT code, r²SCAN single point with Bader charges (12 atoms, 384 k-points): 28 s on 16 vCPUs (Intel Xeon)."]}}